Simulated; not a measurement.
{"formula": "Al2Ge2O7", "space_group": "P2_1/c", "property": "large polarons", "method": {"name": "r²SCAN, by Fröhlich's model and Feynman's solution of it, from the band masses, the Born charges and the vibrations at Γ", "program": "dft", "known_error": "In our tests on six simple semiconductors and halides, the electrons' coupling lay within 20% of the value that follows from measurements in five (listed by Devreese, arXiv:cond-mat/0004497) and was half of it in CuCl (whose measured phonon we took from memory), and holes, edges of d or f bands and compounds of Pb, Bi or Po weren't tested."}, "notes": ["Masses are in electron masses, at the polar phonons' energy from each band edge, and α is the Fröhlich coupling. The model leaves out short-range forces, which can trap a carrier whatever its α.", "Here k is in the reciprocal vectors of the cell that is given.", "The remaining notes are on the crystal's structure and ground state.", "The gap in r²SCAN is typically 20 to 30% too narrow, by our tests."], "caution": "Some of these results are doubtful; see the notes after them.", "structure": {"cell": {"a": 4.972, "b": 9.604, "c": 5.405, "beta": 104.47}, "sites": [["Al", "4e", 0.335, 0.1912, 0.6622], ["Ge", "4e", 0.1613, 0.6017, 0.3199], ["O", "2a", 0, 0, 0], ["O", "4e", 0.1016, 0.2194, 0.3303], ["O", "4e", 0.3067, 0.0092, 0.6436], ["O", "4e", 0.4306, 0.7113, 0.4969]], "relaxed_in": "r²SCAN", "starting_structure": "a calculated one from the Alexandria database"}, "values": {"electron_frohlich_coupling": 2.21, "electron_polaron_binding_meV": 145, "electron_polaron_mass_m_e": 0.61, "hole_frohlich_coupling": null, "hole_polaron_binding_meV": null, "hole_polaron_mass_m_e": null, "mean_longitudinal_polar_phonon_meV": 64}, "ground_state": {"method": "r²SCAN", "program": "dft", "energy_above_hull_meV_per_atom": 73, "magnetic_order": "none"}, "notes_on_the_results": {"notes": ["ε∞ is 3.01 and ε₀ is 9.41, and 1/ε∞ − 1/ε₀, as a mean over directions, is 0.224. The longitudinal polar modes that screen most lie between 19 and 130 meV. One mean stands for them only roughly.", "Electrons, at Γ: the conductivity mass is 0.40, and α uses ⟨√m⟩² = 0.40. Summed over the polar modes, α is 2.21, and with a mean phonon of 64 meV the length √(ħ/2mω) is 12.3 Å. The polaron is bound by 145 meV, and its mass is 0.61.", "Holes, at Γ: the conductivity mass is 1.8, and α uses ⟨√m⟩² = 3.1. Summed over the polar modes, α is 6.37, and with a mean phonon of 63 meV the length √(ħ/2mω) is 4.4 Å. The polaron is bound by 453 meV, and its mass is 150. With the band's anisotropy, the coupling is taken to add to the polaron's mass as α = 9.43 would in a round band. By direction and band, the masses run from about 0.72 to 13 or more, so one mass stands for them only roughly. The polaron's binding and mass are unsure, since so strongly coupled a carrier may well trap itself and hop, which a large polaron's model doesn't describe. None of these numbers for the holes counts as a value, since in r²SCAN another valley at a point near k = (0.5, 0, 0), or a flat stretch of the band, lies within 0.05 eV of their edge, and the model leaves that out.", "The remaining notes are on the crystal's structure and ground state.", "Another structure of this formula, a measured one (COD 1001676) in space group C2/c, lies 45 meV per atom below the crystal."]}, "run_times": {"this_property": ["r²SCAN DFPT Γ-point phonons, permittivity and Born charges with their ground state (22 atoms, 40 k-points, further k-points of its own for the field's response): 59 s on 16 vCPUs (AMD EPYC).", "r²SCAN single point with band energies (22 atoms, 40 k-points, bands at 105 k-points): 10 s on 16 vCPUs (AMD EPYC).", "r²SCAN single point with band energies, 3 runs (22 atoms, 40 k-points, bands at 15 k-points): 9 to 10 s each on 4 vCPUs (AMD EPYC), summing to 29 s.", "Together these used 20 vCPU-minutes."]}}